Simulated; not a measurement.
{"formula": "La2Co5Ga4", "space_group": "Fmmm", "property": "electric field gradients and quadrupole couplings", "method": {"name": "r²SCAN", "program": "dft", "known_error": "In our tests on 74 crystals, none a known magnet or with a U, 83 quadrupole couplings lay typically 10% from the measured ones, but small ones can be far off, and in four salts with nearly degenerate d orbitals Fe's Mössbauer splittings were mostly 1.6 to 3 times too large."}, "notes": ["The gradients are for atoms at rest. Vzz is the tensor's principal value of largest size. A coupling is the size of eQVzz/h, for the isotope's tabulated quadrupole moment Q (Stone, IAEA, INDC(NDS)-0833, 2021). A site's number counts its element's sites in the structure's order.", "The gradients are those of the magnetic state, whose order, uneven filling of the orbitals or slight distortion can give a site a gradient or an asymmetry that the structure's symmetry forbids. Where it makes a site's atoms differ, the largest is given. An NQR line leaves out the hyperfine field of that order, which would split it.", "The remaining notes are on the crystal's structure and ground state.", "r²SCAN puts the magnetic metals Cr, Fe and Co too low in energy beside many of their compounds, so one that has been made can seem unstable, most of all where that element is among its competing phases.", "r²SCAN can give a metal moments that are too large, or that the real one lacks, and can choose the wrong order."], "caution": "Some of these results are doubtful; see the notes after them.", "values": {"sites": {"La": {"Vzz_1e21_V_per_m2": -10.4, "asymmetry": 0.61, "isotope": "139La", "quadrupole_coupling_size_MHz": 52.0, "highest_NQR_line_MHz": 10.7}, "Co1": {"Vzz_1e21_V_per_m2": -2.12, "asymmetry": 0.22, "isotope": "59Co", "quadrupole_coupling_size_MHz": 21.5, "highest_NQR_line_MHz": 4.59}, "Co2": {"Vzz_1e21_V_per_m2": -2.7, "asymmetry": 0.22, "isotope": "59Co", "quadrupole_coupling_size_MHz": 27.4, "highest_NQR_line_MHz": 5.85}, "Co3": {"Vzz_1e21_V_per_m2": 3.3, "asymmetry": 0.54, "isotope": "59Co", "quadrupole_coupling_size_MHz": 33.5, "highest_NQR_line_MHz": 6.96}, "Ga": {"Vzz_1e21_V_per_m2": -7.95, "asymmetry": 0.67, "Vzz_axis": "at 15° to its shortest bond (to Co)", "isotope": "69Ga", "quadrupole_coupling_size_MHz": 32.9, "highest_NQR_line_MHz": 17.6}}}, "structure": {"cell": {"a": 5.493, "b": 9.692, "c": 14.199}, "sites": [["La", "8i", 0, 0, 0.3688], ["Co", "4a", 0, 0, 0], ["Co", "8e", 0.25, 0.25, 0], ["Co", "8f", 0.25, 0.25, 0.25], ["Ga", "16m", 0, 0.1583, 0.1283]], "relaxed_in": "r²SCAN", "starting_structure": "a guess, made by putting other elements into a known structure and scaling its cell"}, "ground_state": {"method": "r²SCAN", "program": "dft", "energy_above_hull_meV_per_atom": 187, "magnetic_order": "ferrimagnetic"}, "notes_on_the_results": {"notes": ["By Löwdin's projections, Ga's p orbital along the axis of Vzz holds 0.94 electrons, and the two across it 0.80 each on average. These counts move charge from anions to cations, so they compare only between sites with like neighbours, and to about 0.03 electron. In our tests an imbalance of under 0.2 electron followed the gradient poorly.", "At La, Co1, Co2 and Co3, a coarser mesh of k-points may change the gradient by up to a quarter, or by 0.04 × 10²¹ V/m² where it is small."]}, "run_times": {"this_property": ["r²SCAN single point with electric field gradients, 2 runs (11 atoms, spin-polarised): 48 s (500 k-points) and 90 s (1,152 k-points) on 16 vCPUs (AMD EPYC).", "r²SCAN single point (11 atoms, 480 k-points, spin-polarised): 45 s on 16 vCPUs (AMD EPYC).", "Together these used 49 vCPU-minutes."]}}